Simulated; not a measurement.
{"formula": "BaSc2Si3O10", "space_group": "P2_1/m", "property": "infrared spectrum", "method": {"name": "r²SCAN, from the harmonic vibrations at Γ and the Born charges", "program": "dft", "known_error": "In our tests of r²SCAN on 200 measured infrared and Raman lines of 41 crystals, half of the frequencies were within 1.6% and nine in ten within 7%, soft ones worst, but no intensity was compared with a measurement."}, "notes": ["By symmetry, the optical modes are 26Ag + 22Bg, seen in Raman spectra alone; and 21Au + 24Bu, seen in infrared spectra alone.", "Only a few kinds of bond are examined in naming a mode's motion, so it may also stretch others.", "The lines are at their harmonic, transverse frequencies. Stability away from Γ wasn't calculated. Intensities are areas, averaged over directions and for a mole of the formula as it's written. A relative one has the largest as 100, and is null where symmetry forbids the line. Brackets give the direction of the field that is absorbed. Only the main shares of the kinetic energy are given.", "The remaining notes are on the crystal's structure and ground state.", "The gap in r²SCAN is typically 20 to 30% too narrow, by our tests."], "values": {"infrared_active_lines": 45, "strongest_line_cm-1": 892, "its_intensity_km_per_mol": 2038, "total_intensity_km_per_mol": 13992, "highest_polar_longitudinal_frequency_cm-1": 1099, "lines": [{"frequency_cm-1": 81, "symmetry": "Ag", "relative_intensity": null, "raman_active": true, "kinetic_energy": "Ba 92%"}, {"frequency_cm-1": 85, "symmetry": "Au (∥ b)", "relative_intensity": 3, "raman_active": false, "kinetic_energy": "O 41%, Ba 27%, Sc 19%"}, {"frequency_cm-1": 91, "symmetry": "Ag", "relative_intensity": null, "raman_active": true, "kinetic_energy": "Ba 76%"}, {"frequency_cm-1": 92, "symmetry": "Bg", "relative_intensity": null, "raman_active": true, "kinetic_energy": "Ba 86%"}, {"frequency_cm-1": 103, "symmetry": "Bu (⊥ b)", "relative_intensity": 5, "raman_active": false, "kinetic_energy": "Ba 69%, O 18%"}, {"frequency_cm-1": 106, "symmetry": "Au (∥ b)", "relative_intensity": 0, "raman_active": false, "kinetic_energy": "O 53%, Sc 20%"}, {"frequency_cm-1": 121, "symmetry": "Au (∥ b)", "relative_intensity": 0, "raman_active": false, "kinetic_energy": "O 41%, Sc 25%, Ba 23%"}, {"frequency_cm-1": 127, "symmetry": "Bu (⊥ b)", "relative_intensity": 4, "raman_active": false, "kinetic_energy": "Ba 58%, O 25%"}, {"frequency_cm-1": 131, "symmetry": "Ag", "relative_intensity": null, "raman_active": true, "kinetic_energy": "O 63%, Sc 21%, Si 15%", "motion": "bends Si₃O₁₀ groups"}, {"frequency_cm-1": 137, "symmetry": "Bg", "relative_intensity": null, "raman_active": true, "kinetic_energy": "O 87%", "motion": "bends Si₃O₁₀ groups"}, {"frequency_cm-1": 149, "symmetry": "Au (∥ b)", "relative_intensity": 1, "raman_active": false, "kinetic_energy": "O 61%, Sc 20%"}, {"frequency_cm-1": 151, "symmetry": "Ag", "relative_intensity": null, "raman_active": true, "kinetic_energy": "O 44%, Ba 22%, Si 21%"}, {"frequency_cm-1": 152, "symmetry": "Bg", "relative_intensity": null, "raman_active": true, "kinetic_energy": "O 71%, Sc 15%"}, {"frequency_cm-1": 161, "symmetry": "Bg", "relative_intensity": null, "raman_active": true, "kinetic_energy": "O 59%, Si 35%"}, {"frequency_cm-1": 172, "symmetry": "Ag", "relative_intensity": null, "raman_active": true, "kinetic_energy": "O 81%"}, {"frequency_cm-1": 172, "symmetry": "Bu (⊥ b)", "relative_intensity": 1, "raman_active": false, "kinetic_energy": "O 62%, Sc 20%", "motion": "bends Si₃O₁₀ groups"}, {"frequency_cm-1": 184, "symmetry": "Bg", "relative_intensity": null, "raman_active": true, "kinetic_energy": "O 43%, Sc 41%"}, {"frequency_cm-1": 187, "symmetry": "Bu (⊥ b)", "relative_intensity": 0, "raman_active": false, "kinetic_energy": "O 72%, Sc 18%", "motion": "bends Si₃O₁₀ groups"}, {"frequency_cm-1": 192, "symmetry": "Ag", "relative_intensity": null, "raman_active": true, "kinetic_energy": "O 67%"}, {"frequency_cm-1": 219, "symmetry": "Bu (⊥ b)", "relative_intensity": 0, "raman_active": false, "kinetic_energy": "O 80%, Si 15%", "motion": "bends Si₃O₁₀ groups"}, {"frequency_cm-1": 224, "symmetry": "Bg", "relative_intensity": null, "raman_active": true, "kinetic_energy": "Sc 61%, O 20%, Si 18%"}, {"frequency_cm-1": 238, "symmetry": "Bg", "relative_intensity": null, "raman_active": true, "kinetic_energy": "O 45%, Sc 44%"}, {"frequency_cm-1": 240, "symmetry": "Ag", "relative_intensity": null, "raman_active": true, "kinetic_energy": "O 63%, Si 23%"}, {"frequency_cm-1": 245, "symmetry": "Au (∥ b)", "relative_intensity": 11, "raman_active": false, "kinetic_energy": "O 64%, Sc 30%"}, {"frequency_cm-1": 251, "symmetry": "Au (∥ b)", "relative_intensity": 7, "raman_active": false, "kinetic_energy": "O 51%, Sc 39%"}, {"frequency_cm-1": 251, "symmetry": "Ag", "relative_intensity": null, "raman_active": true, "kinetic_energy": "O 60%, Sc 35%"}, {"frequency_cm-1": 260, "symmetry": "Bu (⊥ b)", "relative_intensity": 6, "raman_active": false, "kinetic_energy": "O 87%"}, {"frequency_cm-1": 261, "symmetry": "Bg", "relative_intensity": null, "raman_active": true, "kinetic_energy": "O 55%, Sc 37%"}, {"frequency_cm-1": 275, "symmetry": "Ag", "relative_intensity": null, "raman_active": true, "kinetic_energy": "O 55%, Sc 33%", "motion": "bends Si₃O₁₀ groups"}, {"frequency_cm-1": 277, "symmetry": "Bu (⊥ b)", "relative_intensity": 15, "raman_active": false, "kinetic_energy": "O 58%, Sc 36%"}, {"frequency_cm-1": 287, "symmetry": "Ag", "relative_intensity": null, "raman_active": true, "kinetic_energy": "Sc 45%, O 43%"}, {"frequency_cm-1": 287, "symmetry": "Au (∥ b)", "relative_intensity": 0, "raman_active": false, "kinetic_energy": "O 77%", "motion": "bends Si₃O₁₀ groups"}, {"frequency_cm-1": 293, "symmetry": "Au (∥ b)", "relative_intensity": 7, "raman_active": false, "kinetic_energy": "O 54%, Sc 34%"}, {"frequency_cm-1": 295, "symmetry": "Bg", "relative_intensity": null, "raman_active": true, "kinetic_energy": "O 62%, Sc 31%", "motion": "bends Si₃O₁₀ groups"}, {"frequency_cm-1": 306, "symmetry": "Bu (⊥ b)", "relative_intensity": 7, "raman_active": false, "kinetic_energy": "O 51%, Si 28%, Sc 22%", "motion": "bends Si₃O₁₀ groups"}, {"frequency_cm-1": 326, "symmetry": "Ag", "relative_intensity": null, "raman_active": true, "kinetic_energy": "Sc 54%, O 38%"}, {"frequency_cm-1": 328, "symmetry": "Au (∥ b)", "relative_intensity": 0, "raman_active": false, "kinetic_energy": "O 60%, Sc 35%", "motion": "stretches Sc–O"}, {"frequency_cm-1": 331, "symmetry": "Bg", "relative_intensity": null, "raman_active": true, "kinetic_energy": "O 92%", "motion": "bends Si₃O₁₀ groups"}, {"frequency_cm-1": 338, "symmetry": "Bu (⊥ b)", "relative_intensity": 46, "raman_active": false, "kinetic_energy": "O 51%, Sc 38%"}, {"frequency_cm-1": 342, "symmetry": "Au (∥ b)", "relative_intensity": 14, "raman_active": false, "kinetic_energy": "O 85%", "motion": "bends Si₃O₁₀ groups"}, {"frequency_cm-1": 350, "symmetry": "Bu (⊥ b)", "relative_intensity": 28, "raman_active": false, "kinetic_energy": "O 75%, Sc 16%", "motion": "bends Si₃O₁₀ groups"}, {"frequency_cm-1": 358, "symmetry": "Ag", "relative_intensity": null, "raman_active": true, "kinetic_energy": "O 81%", "motion": "bends Si₃O₁₀ groups"}, {"frequency_cm-1": 361, "symmetry": "Bu (⊥ b)", "relative_intensity": 32, "raman_active": false, "kinetic_energy": "O 65%, Sc 22%", "motion": "bends Si₃O₁₀ groups"}, {"frequency_cm-1": 364, "symmetry": "Ag", "relative_intensity": null, "raman_active": true, "kinetic_energy": "O 86%", "motion": "bends Si₃O₁₀ groups"}, {"frequency_cm-1": 367, "symmetry": "Bg", "relative_intensity": null, "raman_active": true, "kinetic_energy": "O 75%", "motion": "bends Si₃O₁₀ groups"}, {"frequency_cm-1": 374, "symmetry": "Au (∥ b)", "relative_intensity": 0, "raman_active": false, "kinetic_energy": "O 86%", "motion": "bends Si₃O₁₀ groups"}, {"frequency_cm-1": 375, "symmetry": "Bu (⊥ b)", "relative_intensity": 3, "raman_active": false, "kinetic_energy": "O 67%, Sc 23%", "motion": "bends Si₃O₁₀ groups"}, {"frequency_cm-1": 392, "symmetry": "Ag", "relative_intensity": null, "raman_active": true, "kinetic_energy": "O 85%", "motion": "bends Si₃O₁₀ groups"}, {"frequency_cm-1": 397, "symmetry": "Bg", "relative_intensity": null, "raman_active": true, "kinetic_energy": "O 93%", "motion": "bends Si₃O₁₀ groups"}, {"frequency_cm-1": 415, "symmetry": "Bg", "relative_intensity": null, "raman_active": true, "kinetic_energy": "O 76%, Sc 17%", "motion": "bends Si₃O₁₀ groups"}, {"frequency_cm-1": 420, "symmetry": "Au (∥ b)", "relative_intensity": 3, "raman_active": false, "kinetic_energy": "O 89%", "motion": "bends Si₃O₁₀ groups"}, {"frequency_cm-1": 433, "symmetry": "Ag", "relative_intensity": null, "raman_active": true, "kinetic_energy": "O 75%, Si 16%", "motion": "bends Si₃O₁₀ groups"}, {"frequency_cm-1": 445, "symmetry": "Bu (⊥ b)", "relative_intensity": 3, "raman_active": false, "kinetic_energy": "O 66%, Si 27%", "motion": "bends Si₃O₁₀ groups"}, {"frequency_cm-1": 465, "symmetry": "Au (∥ b)", "relative_intensity": 8, "raman_active": false, "kinetic_energy": "O 55%, Si 29%, Sc 15%", "motion": "bends Si₃O₁₀ groups"}, {"frequency_cm-1": 469, "symmetry": "Bu (⊥ b)", "relative_intensity": 0, "raman_active": false, "kinetic_energy": "O 68%, Si 20%", "motion": "bends Si₃O₁₀ groups"}, {"frequency_cm-1": 469, "symmetry": "Bg", "relative_intensity": null, "raman_active": true, "kinetic_energy": "O 79%, Si 18%", "motion": "bends Si₃O₁₀ groups"}, {"frequency_cm-1": 469, "symmetry": "Au (∥ b)", "relative_intensity": 32, "raman_active": false, "kinetic_energy": "O 70%, Si 23%", "motion": "bends Si₃O₁₀ groups"}, {"frequency_cm-1": 471, "symmetry": "Ag", "relative_intensity": null, "raman_active": true, "kinetic_energy": "O 69%, Si 25%", "motion": "bends Si₃O₁₀ groups"}, {"frequency_cm-1": 496, "symmetry": "Ag", "relative_intensity": null, "raman_active": true, "kinetic_energy": "O 59%, Si 27%", "motion": "bends Si₃O₁₀ groups"}, {"frequency_cm-1": 503, "symmetry": "Bu (⊥ b)", "relative_intensity": 28, "raman_active": false, "kinetic_energy": "O 69%, Si 28%", "motion": "bends Si₃O₁₀ groups"}, {"frequency_cm-1": 511, "symmetry": "Bg", "relative_intensity": null, "raman_active": true, "kinetic_energy": "O 65%, Si 28%", "motion": "bends Si₃O₁₀ groups"}, {"frequency_cm-1": 535, "symmetry": "Bu (⊥ b)", "relative_intensity": 12, "raman_active": false, "kinetic_energy": "O 73%, Si 20%", "motion": "bends Si₃O₁₀ groups"}, {"frequency_cm-1": 539, "symmetry": "Au (∥ b)", "relative_intensity": 16, "raman_active": false, "kinetic_energy": "O 69%, Si 27%", "motion": "bends Si₃O₁₀ groups"}, {"frequency_cm-1": 545, "symmetry": "Bg", "relative_intensity": null, "raman_active": true, "kinetic_energy": "O 74%, Si 21%", "motion": "bends Si₃O₁₀ groups"}, {"frequency_cm-1": 547, "symmetry": "Au (∥ b)", "relative_intensity": 5, "raman_active": false, "kinetic_energy": "O 94%", "motion": "bends Si₃O₁₀ groups"}, {"frequency_cm-1": 550, "symmetry": "Ag", "relative_intensity": null, "raman_active": true, "kinetic_energy": "O 72%, Si 24%", "motion": "bends Si₃O₁₀ groups"}, {"frequency_cm-1": 563, "symmetry": "Ag", "relative_intensity": null, "raman_active": true, "kinetic_energy": "O 73%, Si 21%", "motion": "bends Si₃O₁₀ groups"}, {"frequency_cm-1": 577, "symmetry": "Bu (⊥ b)", "relative_intensity": 14, "raman_active": false, "kinetic_energy": "O 77%, Si 16%", "motion": "bends Si₃O₁₀ groups"}, {"frequency_cm-1": 581, "symmetry": "Bg", "relative_intensity": null, "raman_active": true, "kinetic_energy": "O 81%", "motion": "bends Si₃O₁₀ groups"}, {"frequency_cm-1": 667, "symmetry": "Bu (⊥ b)", "relative_intensity": 14, "raman_active": false, "kinetic_energy": "O 56%, Si 43%", "motion": "stretches Si–O symmetrically"}, {"frequency_cm-1": 672, "symmetry": "Ag", "relative_intensity": null, "raman_active": true, "kinetic_energy": "O 52%, Si 48%", "motion": "stretches Si–O symmetrically"}, {"frequency_cm-1": 712, "symmetry": "Au (∥ b)", "relative_intensity": 1, "raman_active": false, "kinetic_energy": "Si 62%, O 38%", "motion": "stretches Si–O"}, {"frequency_cm-1": 720, "symmetry": "Bg", "relative_intensity": null, "raman_active": true, "kinetic_energy": "Si 62%, O 37%", "motion": "stretches Si–O"}, {"frequency_cm-1": 840, "symmetry": "Au (∥ b)", "relative_intensity": 7, "raman_active": false, "kinetic_energy": "O 68%, Si 32%", "motion": "stretches Si–O"}, {"frequency_cm-1": 843, "symmetry": "Bu (⊥ b)", "relative_intensity": 44, "raman_active": false, "kinetic_energy": "O 72%, Si 27%", "motion": "stretches Si–O"}, {"frequency_cm-1": 874, "symmetry": "Ag", "relative_intensity": null, "raman_active": true, "kinetic_energy": "O 88%", "motion": "stretches Si–O symmetrically"}, {"frequency_cm-1": 891, "symmetry": "Bg", "relative_intensity": null, "raman_active": true, "kinetic_energy": "O 81%, Si 19%", "motion": "stretches Si–O"}, {"frequency_cm-1": 892, "symmetry": "Bu (⊥ b)", "relative_intensity": 100, "raman_active": false, "kinetic_energy": "O 71%, Si 29%", "motion": "stretches Si–O"}, {"frequency_cm-1": 903, "symmetry": "Au (∥ b)", "relative_intensity": 6, "raman_active": false, "kinetic_energy": "O 71%, Si 29%", "motion": "stretches Si–O"}, {"frequency_cm-1": 908, "symmetry": "Ag", "relative_intensity": null, "raman_active": true, "kinetic_energy": "O 60%, Si 39%", "motion": "stretches Si–O antisymmetrically"}, {"frequency_cm-1": 913, "symmetry": "Bg", "relative_intensity": null, "raman_active": true, "kinetic_energy": "O 64%, Si 36%", "motion": "stretches Si–O antisymmetrically"}, {"frequency_cm-1": 940, "symmetry": "Bu (⊥ b)", "relative_intensity": 52, "raman_active": false, "kinetic_energy": "O 54%, Si 46%", "motion": "stretches Si–O antisymmetrically"}, {"frequency_cm-1": 940, "symmetry": "Ag", "relative_intensity": null, "raman_active": true, "kinetic_energy": "O 55%, Si 45%", "motion": "stretches Si–O antisymmetrically"}, {"frequency_cm-1": 966, "symmetry": "Bu (⊥ b)", "relative_intensity": 1, "raman_active": false, "kinetic_energy": "O 72%, Si 28%", "motion": "stretches Si–O"}, {"frequency_cm-1": 969, "symmetry": "Ag", "relative_intensity": null, "raman_active": true, "kinetic_energy": "O 67%, Si 33%", "motion": "stretches Si–O"}, {"frequency_cm-1": 973, "symmetry": "Bg", "relative_intensity": null, "raman_active": true, "kinetic_energy": "O 58%, Si 42%", "motion": "stretches Si–O antisymmetrically"}, {"frequency_cm-1": 976, "symmetry": "Ag", "relative_intensity": null, "raman_active": true, "kinetic_energy": "O 62%, Si 37%", "motion": "stretches Si–O"}, {"frequency_cm-1": 1001, "symmetry": "Au (∥ b)", "relative_intensity": 77, "raman_active": false, "kinetic_energy": "O 61%, Si 39%", "motion": "stretches Si–O antisymmetrically"}, {"frequency_cm-1": 1023, "symmetry": "Au (∥ b)", "relative_intensity": 10, "raman_active": false, "kinetic_energy": "O 78%, Si 22%", "motion": "stretches Si–O antisymmetrically"}, {"frequency_cm-1": 1026, "symmetry": "Bu (⊥ b)", "relative_intensity": 56, "raman_active": false, "kinetic_energy": "O 74%, Si 26%", "motion": "stretches Si–O"}, {"frequency_cm-1": 1050, "symmetry": "Ag", "relative_intensity": null, "raman_active": true, "kinetic_energy": "O 85%, Si 15%", "motion": "stretches Si–O"}, {"frequency_cm-1": 1051, "symmetry": "Bg", "relative_intensity": null, "raman_active": true, "kinetic_energy": "O 76%, Si 23%", "motion": "stretches Si–O antisymmetrically"}, {"frequency_cm-1": 1086, "symmetry": "Bu (⊥ b)", "relative_intensity": 4, "raman_active": false, "kinetic_energy": "O 68%, Si 31%", "motion": "stretches Si–O"}]}, "structure": {"cell": {"a": 5.281, "b": 11.948, "c": 6.602, "beta": 107.19}, "sites": [["Ba", "2e", 0.2396, 0.25, 0.4758], ["Sc", "4f", 0.1518, 0.6018, 0.1777], ["Si", "2e", 0.427, 0.25, 0.0121], ["Si", "4f", 0.3028, 0.5537, 0.7104], ["O", "2e", 0.1238, 0.25, 0.8614], ["O", "2e", 0.6539, 0.25, 0.8928], ["O", "4f", 0.102, 0.5424, 0.8577], ["O", "4f", 0.1482, 0.6116, 0.4865], ["O", "4f", 0.4566, 0.0608, 0.6989], ["O", "4f", 0.4587, 0.1424, 0.1686]], "relaxed_in": "r²SCAN", "starting_structure": "a measured one from the Crystallography Open Database"}, "ground_state": {"method": "r²SCAN", "program": "dft", "energy_above_hull_meV_per_atom": 0, "magnetic_order": "none"}, "notes_on_the_results": {"notes": ["The Born charges, as means over directions and each element's atoms, are 2.72 for Ba, 3.72 for Sc, 3.41 for Si and −2.04 for O. A line's dipole needn't follow from the mean Born charges, since their principal values run from −3.08 to −1.30 for O."]}, "run_times": {"this_property": ["r²SCAN DFPT Γ-point phonons, permittivity and Born charges with their ground state (32 atoms, 24 k-points, further k-points of its own for the field's response): 81 s on 16 vCPUs (AMD EPYC)."]}}